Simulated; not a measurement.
{"formula": "K2Al2O3F2", "space_group": "C2/m", "property": "elastic stiffness", "method": {"name": "r²SCAN, from the stresses under strains of about 1% with the atoms relaxed, at 0 K", "program": "dft", "known_error": "In our tests of r²SCAN on semiconductors and insulators without moments, the bulk modulus was typically 6% from the measured one (167 crystals), and the shear modulus 4%, mostly too high (57)."}, "notes": ["The constants are the independent ones, in Voigt's notation, with x along a and y in the plane of a and b.", "The first three moduli are a polycrystal's, as Hill's means of Reuss's and Voigt's bounds, and they give the sound speeds and the Debye temperature. The hydrostatic bulk modulus is a single crystal's, in the limit of zero pressure. The minimum conductivity is Cahill's estimate of what vibrations alone would carry in the same solid fully disordered, at high temperature, and isn't the crystal's.", "An elastically stable crystal can still have unstable vibrations.", "The remaining notes are on the crystal's structure and ground state.", "The gap in r²SCAN is typically 20 to 30% too narrow, by our tests."], "values": {"bulk_modulus_GPa": 45.9, "shear_modulus_GPa": 23.9, "young_modulus_GPa": 61.0, "poisson_ratio": 0.28, "elastically_stable": true, "elastic_constants_GPa": {"C11": 129, "C12": 12.5, "C13": 21.0, "C22": 92.0, "C23": 32.6, "C33": 66.8, "C44": 17.3, "C55": 24.3, "C66": 15.1, "C15": 3.6, "C25": 0.2, "C35": -0.9, "C46": 0.3}, "density_g_per_cm3": 2.6, "hydrostatic_bulk_modulus_GPa": 45.2, "bulk_modulus_bounds_GPa": [45.2, 46.6], "shear_modulus_bounds_GPa": [21.7, 26.1], "universal_anisotropy_index": 1.1, "bulk_over_shear_modulus": 1.92, "young_moduli_along_x_y_z_GPa": [121, 76.0, 53.0], "linear_compressibilities_along_x_y_z_per_TPa": [5.52, 6.57, 10.0], "longitudinal_sound_speed_km_per_s": 5.47, "transverse_sound_speed_km_per_s": 3.03, "mean_sound_speed_km_per_s": 3.38, "debye_temperature_K": 403, "minimum_lattice_thermal_conductivity_W_per_m_K": 1.0}, "structure": {"cell": {"a": 11.251, "b": 8.147, "c": 6.087, "beta": 91.72}, "sites": [["K", "4i", 0.1002, 0, 0.7421], ["K", "4i", 0.3387, 0, 0.3311], ["Al", "8j", 0.1257, 0.2982, 0.1468], ["O", "4e", 0.25, 0.25, 0], ["O", "4g", 0, 0.2363, 0], ["O", "4i", 0.3762, 0, 0.7646], ["F", "8j", 0.1318, 0.1834, 0.388]], "relaxed_in": "r²SCAN", "starting_structure": "a calculated one from the Materials Project"}, "ground_state": {"method": "r²SCAN", "program": "dft", "energy_above_hull_meV_per_atom": 23, "magnetic_order": "none"}, "run_times": {"this_property": ["r²SCAN relaxation in a fixed cell for the elastic constants, 9 runs (18 atoms, 72 k-points): from 9 s (2 steps) to 21 s (5 steps) on 16 vCPUs (AMD EPYC), summing to 2.5 min."]}}